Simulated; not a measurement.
{"series": "adsorption of a growth species, as the face changes (reaction: InCH₃(g) → InCH₃*; crystal: GaN; cover: none)", "what_changes": "the face", "about": "These values are gathered from the members' own records, and the series may have further members that aren't given here. A pair of members is compared in the methods that have both. The methods disagree on it if two put it in opposite orders, each by more than any stated margin, and it's otherwise too close to tell if one is within that margin. Signs are counted likewise. A percentage is null where the mean size is within the margin. Agreement between methods doesn't show that they're right.", "quantities": [{"quantity": "the adsorption energy, in eV", "methods_and_checks": ["Plane-wave PAW DFT on slabs in the DFT code, with no zero-point terms. A learned potential proposed the structures, r²SCAN+rVV10 converged them, and any other method is a single point on those. This sort of step hasn't been checked against measurements. Where 17 of our saddles' energies from the gas were set against experiments, mostly for small molecules on silicon and metals, r²SCAN+rVV10 was off by 0.38 eV on average (70% of their mean size), and too low in 16. On the same structures the error was 0.30 eV (55%) in rev-vdW-DF2, 0.28 eV (51%) in RPBE. RPBE has no dispersion term, so can put a state that dispersion binds, as it does a large adsorbed molecule, far too high. The methods' agreement is therefore also counted without it."], "members": [{"member": "(000-1)-2×2 with metal adatoms", "note": "Its own record lists a doubt. It opens a bond of the surface's as it binds.", "r²SCAN+rVV10": -3.14, "HSE06-D3(BJ)": -3.36, "rev-vdW-DF2": -2.89, "RPBE": -2.26}, {"member": "(0001)-2×2 with metal adatoms", "r²SCAN+rVV10": -2.59, "HSE06-D3(BJ)": -2.68, "rev-vdW-DF2": -2.19, "RPBE": -1.61}, {"member": "(10-10)", "r²SCAN+rVV10": -2.3, "HSE06-D3(BJ)": -2.34, "rev-vdW-DF2": -1.99, "RPBE": -1.44, "ωB97M-V": -2.18}, {"member": "(11-20)", "note": "Its value was withheld."}], "agreement": {"margin": 0.03, "all methods but RPBE": {"on_each_member's_sign": {"agree": 3, "disagree": 0}, "on_each_pair's_order": {"agree": 3, "disagree": 0}}, "all methods": {"on_each_member's_sign": {"agree": 3, "disagree": 0}, "on_each_pair's_order": {"agree": 3, "disagree": 0}}, "HSE06-D3(BJ) against r²SCAN+rVV10": {"on_each_member's_sign": {"agree": 3, "disagree": 0}, "on_each_pair's_order": {"agree": 3, "disagree": 0}, "mean_difference": -0.117, "mean_absolute_difference_as_percent_of_the_mean_size": 4.4, "mean_absolute_difference_in_changes_between_members_as_percent_of_their_mean_size": 21.4}, "rev-vdW-DF2 against r²SCAN+rVV10": {"on_each_member's_sign": {"agree": 3, "disagree": 0}, "on_each_pair's_order": {"agree": 3, "disagree": 0}, "mean_difference": 0.32, "mean_absolute_difference_as_percent_of_the_mean_size": 12.0, "mean_absolute_difference_in_changes_between_members_as_percent_of_their_mean_size": 17.9}, "RPBE against r²SCAN+rVV10": {"on_each_member's_sign": {"agree": 3, "disagree": 0}, "on_each_pair's_order": {"agree": 3, "disagree": 0}, "mean_difference": 0.907, "mean_absolute_difference_as_percent_of_the_mean_size": 33.9, "mean_absolute_difference_in_changes_between_members_as_percent_of_their_mean_size": 14.3}}}]}